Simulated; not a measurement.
{"formula": "C13H10FNO4S", "space_group": "Pc", "property": "relaxed structure and formation energy", "method": {"name": "r²SCAN+rVV10", "program": "dft", "known_error": "On molecular and organic crystals with hydrogen in our tests, none with a Hubbard U, it put 14 formation energies 0.1 eV per atom below their measured enthalpies, and made volumes 5% too small, on average. Its competing phases and elements may have used any of our builds. Put on one zero, their energies agreed within 0.13 meV per atom in nine of ten, but about one magnetic run in fifty ended in another state."}, "notes": ["A learned potential took the relaxation's first steps, and DFT finished it. No distortion of lower symmetry was looked for, except any that an order of spins or orbitals brings, so the crystal may be unstable against one.", "The hull is built from a list of measured and predicted phases of these elements, in the same method. Most of those were relaxed by a learned potential and then loosely by DFT, which in a few left the potential's cell as it was.", "The formation energy leaves out zero-point energy, which matters with so much hydrogen.", "The cohesive energy is relative to free atoms, and not to free molecules.", "An organic compound can lie far above the hull and still keep, since its bonds change only over high barriers.", "The groups are judged by their atoms' distances, and leave out bonds to metals.", "A label such as C1 counts that element's sites, in the structure's order.", "The formation energy is relative to graphite, H₂ molecules, O₂ molecules, N₂ molecules, orthorhombic S₈ and F₂ molecules.", "Our list of phases has no other structure of this formula, so none was compared.", "In a crystal of molecules, the gap in r²SCAN+rVV10 was typically 35 to 45% narrower than by G₀W₀ in our tests."], "caution": "Some of these results are doubtful; see the notes after them.", "structure": {"cell": {"a": 12.962, "b": 5.214, "c": 8.741, "beta": 91.33}, "sites": [["C", "2a", 0, 0.0104, 0], ["C", "2a", 0.0029, 0.3703, 0.6614], ["C", "2a", 0.0992, 0.0447, 0.4542], ["C", "2a", 0.1024, 0.422, 0.6154], ["C", "2a", 0.1515, 0.2585, 0.5131], ["C", "2a", 0.2614, 0.3033, 0.4745], ["C", "2a", 0.4679, 0.2068, 0.558], ["C", "2a", 0.5124, 0.0414, 0.453], ["C", "2a", 0.5208, 0.4188, 0.6173], ["C", "2a", 0.6121, 0.0877, 0.406], ["C", "2a", 0.6209, 0.4651, 0.5717], ["C", "2a", 0.6637, 0.2986, 0.4669], ["C", "2a", 0.9543, 0.1512, 0.6049], ["H", "2a", 0.1378, 0.0811, 0.8748], ["H", "2a", 0.1433, 0.4111, 0.159], ["H", "2a", 0.2835, 0.5048, 0.4803], ["H", "2a", 0.2822, 0.2224, 0.3642], ["H", "2a", 0.4693, 0.1229, 0.9107], ["H", "2a", 0.4839, 0.4553, 0.1982], ["H", "2a", 0.6511, 0.0376, 0.8271], ["H", "2a", 0.6661, 0.3753, 0.1156], ["H", "2a", 0.9579, 0.1764, 0.9585], ["H", "2a", 0.9631, 0.4942, 0.7401], ["O", "2a", 0.3224, 0.1283, 0.1092], ["O", "2a", 0.3257, 0.2725, 0.7614], ["O", "2a", 0.8126, 0.2272, 0.7528], ["O", "2a", 0.8128, 0.1162, 0.1132], ["N", "2a", 0.8525, 0.0829, 0.6605], ["S", "2a", 0.3414, 0.1455, 0.6166], ["F", "2a", 0.7607, 0.3422, 0.4237]], "relaxed_in": "r²SCAN+rVV10", "before_relaxation": {"source": "a measured one from the Crystallography Open Database", "space_group": "Pc", "cell": {"a": 13.073, "b": 5.289, "c": 8.93, "beta": 90.23}, "sites": [["C", "2a", 0, 0.007, 0], ["C", "2a", 0.0003, 0.3645, 0.66], ["C", "2a", 0.0995, 0.0479, 0.4562], ["C", "2a", 0.0998, 0.4171, 0.6162], ["C", "2a", 0.1504, 0.2577, 0.5155], ["C", "2a", 0.2609, 0.3048, 0.4773], ["C", "2a", 0.4642, 0.2112, 0.5558], ["C", "2a", 0.5088, 0.048, 0.4517], ["C", "2a", 0.5171, 0.4181, 0.6132], ["C", "2a", 0.608, 0.094, 0.4039], ["C", "2a", 0.6164, 0.4634, 0.566], ["C", "2a", 0.6589, 0.3006, 0.4627], ["C", "2a", 0.9534, 0.1503, 0.6027], ["H", "2a", 0.133, 0.0576, 0.8856], ["H", "2a", 0.1338, 0.4379, 0.1547], ["H", "2a", 0.2752, 0.4887, 0.4772], ["H", "2a", 0.2762, 0.237, 0.3765], ["H", "2a", 0.4716, 0.0927, 0.914], ["H", "2a", 0.4856, 0.4729, 0.1838], ["H", "2a", 0.6399, 0.0134, 0.8328], ["H", "2a", 0.6542, 0.397, 0.1039], ["H", "2a", 0.9649, 0.1493, 0.9602], ["H", "2a", 0.9653, 0.4725, 0.7276], ["O", "2a", 0.3201, 0.1195, 0.1091], ["O", "2a", 0.3228, 0.2735, 0.757], ["O", "2a", 0.8096, 0.2232, 0.7466], ["O", "2a", 0.8113, 0.1124, 0.1077], ["N", "2a", 0.8501, 0.083, 0.6558], ["S", "2a", 0.3385, 0.1499, 0.6155], ["F", "2a", 0.7558, 0.3447, 0.4183]]}}, "values": {"formation_energy_eV_per_atom": -0.218, "energy_above_hull_meV_per_atom": 367, "cohesive_energy_eV_per_atom": 5.01, "band_gap_eV": 2.89, "density_g_per_cm3": 1.66, "volume_Å3_per_atom": 9.84, "magnetic_order": "none", "covalent_groups_of_non_metals_per_formula_unit": {"C13H10FNO4S": 1}, "dimensions_of_bonding": 0, "is_polar": true, "nearest_neighbours_Å": {"C–H": 1.08, "O–N": 1.23, "C–F": 1.34, "C–C": 1.39, "O–S": 1.45}, "neighbours": {"C1, C2, C3, C4, C8, C9, C10 and C11": "1 H at 1.08 to 1.09 Å and 2 C at 1.39 to 1.40 Å (C–C–C 118 to 121°)", "C5": "3 C (2 at 1.40 and 1 at 1.49 Å)", "C6": "2 H at 1.09 Å (110° apart), 1 C at 1.49 Å and 1 S at 1.80 Å (C–C–S 108°)", "C7": "2 C at 1.39 Å (122° apart) and 1 S at 1.76 Å", "C12": "1 F at 1.34 Å and 2 C at 1.39 Å", "C13": "2 C at 1.39 Å and 1 N at 1.46 Å", "H1, H2, H3, H4, H5, H6, H7, H8, H9 and H10": "1 C at 1.08 to 1.09 Å", "O1 and O2": "1 S at 1.45 Å", "O3 and O4": "1 N at 1.23 Å", "N": "2 O at 1.23 Å (124° apart) and 1 C at 1.46 Å", "S": "2 O at 1.45 Å (118° apart) and 2 C at 1.76 and 1.80 Å", "F": "1 C at 1.34 Å"}, "lowest_mixture_of_other_formulas": [{"formula": "C", "share_of_atoms": 0.417}, {"formula": "H2O", "space_group": "R-3", "share_of_atoms": 0.25, "formation_energy_eV_per_atom": -1.067, "structure_is_from": "the Materials Project"}, {"formula": "NH4HCO3", "space_group": "Pccn", "share_of_atoms": 0.167, "formation_energy_eV_per_atom": -0.965, "structure_is_from": "the Materials Project"}, {"formula": "NH4HF2", "space_group": "Pmna", "share_of_atoms": 0.133, "formation_energy_eV_per_atom": -1.183, "structure_is_from": "the Materials Project"}, {"formula": "S", "share_of_atoms": 0.033}], "energy_above_that_mixture_meV_per_atom": 367}, "measured": ["Measured at 120 K: a = 13.073 Å, b = 5.289 Å, c = 8.930 Å and β = 90.23° (Brondel et al., CrystEngComm, 2010; COD 7212437). The relaxed volume is 4.3% smaller. In the measured cell, the relaxed fractional coordinates put every atom but H within 0.06 Å of its measured place, and every H within 0.20 Å. A measured place of H is often rough, above all where it was found with X-rays, which hardly see H and put it too near the atom that it is bonded to."], "notes_on_the_results": {"notes": ["The strongest bonds, judged by their lengths, form separate C₁₃H₁₀O₄NSF groups, and the shortest contact between those is H–O at 2.27 Å. Between atoms other than H it is N–F at 2.72 Å.", "No moments survive from a start with parallel spins.", "Whether the band gap is direct is left open, since the calculated cell is nearly 2 copies of a smaller one, whose bands it folds together."]}, "run_times": {"relaxation_and_ground_state": ["The learned potential PET-MAD, first guess at the structure, which DFT may not use (60 atoms): 36 s on 4 vCPUs (Intel Xeon).", "r²SCAN+rVV10 single point (60 atoms, 16 k-points, spin-polarised): 14 s on 16 vCPUs (AMD EPYC).", "r²SCAN+rVV10 relaxation, 3 runs (60 atoms): from 14 s (18 k-points, 2 steps) to 38 s (16 k-points, 12 steps) on 16 vCPUs (AMD EPYC), summing to 75 s.", "r²SCAN+rVV10 single point with band energies, 2 runs (60 atoms, 18 k-points): 14 s (bands at 21 k-points) and 31 s (bands at 57 k-points) on 16 vCPUs (AMD EPYC).", "Together these used 38 vCPU-minutes."]}}